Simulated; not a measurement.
{"material": "Zr₃Au on Si(111)", "family": "metallic compounds on silicon and germanium", "design": {"semiconductor": "Si", "face": "(111)", "contact": "Zr3Au"}, "name": "Zr₃Au on Si(111)", "semiconductor": "Si", "semiconductor_face": "(111)", "contact": "Zr3Au", "contact_structure": "relaxed from COD 1510331", "contact_space_group": "Pm-3n", "spin": "none, so any magnetic order is left out", "terminating_element": null, "segregated_element": null, "method": "Periodic cells of alternating semiconductor and contact, each with two interfaces and its own orientation of the contact, which takes the strain. The learned potential PET-MAD chose each cell's endings and arrangement. Our DFT code then relaxed all but the semiconductor's middle in r²SCAN (PAW, 480 eV). A barrier joins r²SCAN's Fermi level to the bulk's HSE06 band edges through the electrostatic potential in that middle, with spin–orbit coupling in the valence edge. It and the interface energy are means of the cell's two interfaces. The interface energy is against the bulk semiconductor and the strained contact, whose strain energy is the learned potential's, at the chemical potentials given, which are in the middle of any range that is left free, and against the pure element for any added atoms. That with no reservoir has each cell at the potentials that favour it least, of those that the two crystals allow. A relaxation has settled once its forces are under 0.12 eV/Å and the next step promises under 0.03 eV, or once they are under 0.35 eV/Å and two steps have gained under 0.03 eV.", "check_against_measurements": {"summary": "This method failed its comparison with measurements on such contacts. Against published barriers of 12 compound contacts on Si and Ge, half of them sputtered nitrides and most with one reading, it was 0.30 eV off (root mean square). The difference between two contacts was 0.36 eV off, which is worse than the 0.26 eV of predicting none, and had the right sign in only 7 of 18 pairs that differ by 0.2 eV or more. Three of the nitrides, including the worst miss, had an amorphous layer at the interface, which the calculation lacks, but it fails without them too. SiGe and interface energies are unchecked. So these values are this method's, and aren't known to be a real contact's.", "properties": {}}, "notes": ["every interface is clean and at 0 K; the search lets the outer 3 to 4 Å of each crystal mix, which for a reactive metal can take up most or all of the contact, as that may be only 11 Å thick", "the search is short and can miss the lowest arrangement, and the barriers have no image lowering or band bending", "the k-mesh is shifted to leave out the zone's centre, so states at a band's very edge aren't sampled; a negative barrier means that the Fermi level lies in the band, and its size is rough", "VASP supplied the band edges' small steps from the k-mesh to the true extrema, and the spin–orbit shift"], "caution": "Some of these results are doubtful; see the notes after them.", "electron_barrier_eV": 0.41, "hole_barrier_eV": 0.71, "hse06_band_gap_eV": 1.12, "interface_energy_J_per_m2": -1.33, "interface_energy_with_no_reservoir_J_per_m2": -1.09, "values_are": "means over the cells", "cells_without_a_result": 0, "barrier_standard_error_eV": 0.19, "barrier_standard_error_is": "from the difference between a cell's two interfaces", "chemical_potentials_against_the_elements_eV": {"Si": 0.0, "Zr": -0.26, "Au": -0.77}, "cells": [{"contact_face": "(111)", "contact_strains_percent": [-1.2, -1.2], "area_angstrom2": 51.3, "formula": "Au7Si62Zr27", "electron_barrier_eV": 0.41, "hole_barrier_eV": 0.71, "interface_energy_J_per_m2": -1.33, "rough_electron_barriers_at_the_semiconductors_upper_and_lower_faces_from_the_field_in_its_middle_eV": [0.22, 0.6], "k_mesh": [4, 4, 1], "largest_force_eV_per_angstrom": 0.036, "relaxation_settled": true, "thickest_mixed_layer_angstrom": 3.7, "contact_atoms": 34, "contact_atoms_over_3.6_angstrom_from_the_semiconductors": 9, "structure_from_the_learned_potential": {"lattice_angstrom": [[7.693, 0.0, 0.0], [-3.846, 6.662, 0.0], [2.19, 0.242, 36.97]], "species": ["Zr", "Zr", "Zr", "Au", "Au", "Zr", "Zr", "Si", "Si", "Si", "Zr", "Zr", "Zr", "Si", "Zr", "Si", "Zr", "Zr", "Si", "Si", "Si", "Si", "Si", "Si", "Si", "Si", "Si", "Si", "Si", "Si", "Si", "Si", "Si", "Si", "Si", "Si", "Si", "Si", "Si", "Si", "Si", "Si", "Si", "Si", "Si", "Si", "Si", "Si", "Si", "Si", "Si", "Si", "Si", "Si", "Si", "Si", "Si", "Si", "Si", "Si", "Si", "Si", "Si", "Si", "Si", "Si", "Si", "Si", "Si", "Si", "Zr", "Zr", "Si", "Si", "Zr", "Si", "Zr", "Si", "Zr", "Si", "Zr", "Zr", "Au", "Au", "Zr", "Zr", "Zr", "Au", "Zr", "Zr", "Zr", "Au", "Zr", "Zr", "Zr", "Au"], "cartesian_positions_angstrom": [[4.547, 4.251, -16.748], [0.795, 0.839, -16.592], [1.845, 6.046, -16.504], [3.681, 1.482, -15.975], [6.401, 2.353, -15.421], [1.632, 3.5, -15.192], [-1.185, 5.451, -15.132], [3.703, 5.415, -14.438], [2.681, 1.183, -13.618], [-0.35, 3.823, -13.266], [4.686, 3.005, -13.232], [1.118, 6.194, -13.19], [0.041, 1.153, -13.133], [1.904, 3.384, -12.549], [-1.965, 5.643, -12.004], [5.685, 1.321, -11.213], [2.751, 1.724, -10.668], [-0.032, 3.429, -10.591], [0.355, 6.133, -10.502], [0.193, 0.569, -10.474], [4.862, 3.483, -10.47], [1.926, 3.344, -8.401], [5.694, 3.35, -8.239], [3.887, 0.021, -8.225], [7.678, 0.051, -8.216], [-0.012, 4.434, -7.505], [1.924, 1.157, -7.474], [3.784, 4.486, -7.463], [5.771, 1.148, -7.422], [1.923, 1.11, -5.104], [0.0, 4.442, -5.104], [5.77, 1.11, -5.104], [3.846, 4.442, -5.104], [3.846, 2.221, -4.318], [1.923, 5.552, -4.318], [0.0, 2.221, -4.318], [-1.923, 5.552, -4.318], [3.846, 2.221, -1.963], [1.923, 5.552, -1.963], [0.0, 2.221, -1.963], [-1.923, 5.552, -1.963], [-1.923, 3.331, -1.178], [-3.846, 6.662, -1.178], [1.923, 3.331, -1.178], [0.0, 6.662, -1.178], [-1.923, 3.331, 1.178], [-3.846, 6.662, 1.178], [1.923, 3.331, 1.178], [0.0, 6.662, 1.178], [0.0, 4.442, 1.963], [1.923, 1.11, 1.963], [3.846, 4.442, 1.963], [5.77, 1.11, 1.963], [0.0, 4.442, 4.318], [1.923, 1.11, 4.318], [3.846, 4.442, 4.318], [5.77, 1.11, 4.318], [1.923, 5.552, 5.104], [3.846, 2.221, 5.104], [-1.923, 5.552, 5.104], [0.0, 2.221, 5.104], [-1.971, 5.49, 7.424], [2.027, 5.596, 7.432], [-0.111, 2.311, 7.51], [3.834, 2.258, 7.471], [-0.006, 6.626, 8.067], [0.114, 0.11, 8.292], [1.856, 3.373, 8.306], [5.688, 3.393, 8.576], [-0.632, 6.03, 10.257], [2.406, 5.371, 10.204], [3.56, 2.009, 10.263], [-2.91, 6.761, 10.647], [0.184, 3.844, 10.229], [-2.145, 4.125, 11.546], [5.808, 1.22, 11.539], [0.91, 2.29, 12.245], [3.029, 3.944, 12.465], [0.549, 5.506, 12.578], [-1.798, 6.564, 13.365], [4.136, 1.816, 13.763], [3.133, 6.549, 13.532], [-0.729, 3.163, 14.218], [2.034, 3.964, 14.806], [4.88, 4.574, 15.222], [1.062, 1.196, 15.49], [0.057, 6.164, 15.52], [5.825, 1.639, 16.321], [0.047, 3.896, 17.034], [3.028, 5.674, 17.049], [3.034, 2.293, 17.062], [-1.837, 6.178, 17.876], [0.196, 1.788, 18.738], [1.094, 6.68, 18.703], [4.886, 3.384, 18.628], [2.089, 4.038, 19.375]]}, "structure_relaxed_in_r2scan": {"lattice_angstrom": [[7.693, 0.0, 0.0], [-3.846, 6.662, 0.0], [2.156, 0.176, 36.998]], "species": ["Zr", "Zr", "Zr", "Au", "Au", "Zr", "Zr", "Si", "Si", "Si", "Zr", "Zr", "Zr", "Si", "Zr", "Si", "Zr", "Zr", "Si", "Si", "Si", "Si", "Si", "Si", "Si", "Si", "Si", "Si", "Si", "Si", "Si", "Si", "Si", "Si", "Si", "Si", "Si", "Si", "Si", "Si", "Si", "Si", "Si", "Si", "Si", "Si", "Si", "Si", "Si", "Si", "Si", "Si", "Si", "Si", "Si", "Si", "Si", "Si", "Si", "Si", "Si", "Si", "Si", "Si", "Si", "Si", "Si", "Si", "Si", "Si", "Zr", "Zr", "Si", "Si", "Zr", "Si", "Zr", "Si", "Zr", "Si", "Zr", "Zr", "Au", "Au", "Zr", "Zr", "Zr", "Au", "Zr", "Zr", "Zr", "Au", "Zr", "Zr", "Zr", "Au"], "cartesian_positions_angstrom": [[4.579, 4.291, -16.737], [0.826, 0.88, -16.559], [1.912, 6.068, -16.478], [3.705, 1.484, -16.016], [6.409, 2.354, -15.453], [1.607, 3.508, -15.213], [-1.157, 5.444, -15.142], [3.687, 5.382, -14.37], [2.693, 1.202, -13.655], [-0.343, 3.827, -13.276], [4.714, 2.995, -13.23], [1.11, 6.188, -13.197], [0.069, 1.173, -13.134], [1.938, 3.403, -12.587], [-1.966, 5.652, -12.036], [5.733, 1.289, -11.248], [2.809, 1.718, -10.762], [-0.008, 3.417, -10.641], [0.372, 6.102, -10.504], [0.257, 0.576, -10.471], [4.915, 3.441, -10.484], [1.941, 3.32, -8.452], [5.688, 3.367, -8.229], [3.857, 0.001, -8.224], [7.664, 0.052, -8.214], [0.02, 4.413, -7.504], [1.908, 1.164, -7.467], [3.757, 4.481, -7.463], [5.742, 1.15, -7.434], [1.923, 1.11, -5.104], [0.0, 4.442, -5.104], [5.77, 1.11, -5.104], [3.846, 4.442, -5.104], [3.846, 2.221, -4.318], [1.923, 5.552, -4.318], [0.0, 2.221, -4.318], [-1.923, 5.552, -4.318], [3.846, 2.221, -1.963], [1.923, 5.552, -1.963], [0.0, 2.221, -1.963], [-1.923, 5.552, -1.963], [-1.923, 3.331, -1.178], [-3.846, 6.662, -1.178], [1.923, 3.331, -1.178], [0.0, 6.662, -1.178], [-1.923, 3.331, 1.178], [-3.846, 6.662, 1.178], [1.923, 3.331, 1.178], [0.0, 6.662, 1.178], [0.0, 4.442, 1.963], [1.923, 1.11, 1.963], [3.846, 4.442, 1.963], [5.77, 1.11, 1.963], [0.0, 4.442, 4.318], [1.923, 1.11, 4.318], [3.846, 4.442, 4.318], [5.77, 1.11, 4.318], [1.923, 5.552, 5.104], [3.846, 2.221, 5.104], [-1.923, 5.552, 5.104], [0.0, 2.221, 5.104], [-1.946, 5.498, 7.436], [2.078, 5.642, 7.423], [-0.112, 2.355, 7.507], [3.868, 2.251, 7.457], [0.029, 6.634, 8.112], [0.146, 0.156, 8.302], [1.884, 3.416, 8.267], [5.669, 3.407, 8.614], [-0.549, 6.041, 10.326], [2.442, 5.376, 10.218], [3.45, 2.076, 10.274], [-2.857, 6.751, 10.675], [0.244, 3.808, 10.25], [-2.123, 4.128, 11.528], [5.728, 1.196, 11.503], [0.881, 2.278, 12.296], [3.07, 3.912, 12.502], [0.602, 5.448, 12.602], [-1.779, 6.516, 13.388], [4.183, 1.785, 13.778], [3.16, 6.555, 13.451], [-0.732, 3.198, 14.271], [2.026, 3.955, 14.844], [4.857, 4.578, 15.234], [1.021, 1.164, 15.498], [0.009, 6.12, 15.526], [5.807, 1.656, 16.368], [0.059, 3.882, 17.094], [2.996, 5.69, 17.082], [3.02, 2.271, 17.061], [-1.848, 6.152, 17.884], [0.169, 1.722, 18.743], [1.057, 6.64, 18.689], [4.859, 3.389, 18.658], [2.061, 3.995, 19.382]]}}], "notes_on_the_results": {"notes": ["in its cell the two crystals have mixed, so the interface isn't abrupt: the barrier there is that of the mixed layer found, and not of the contact's own crystal and face, and the interface energy includes the heat of that reaction, as far as this thin cell and short search let it go", "the search could add or remove atoms at the chemical potentials given, as if from a reservoir, and the interface energy includes what that gained; had the two crystals been their only source, with pure elements left over, the same cells would give −1.09 J/m², or less if those elements reacted in turn"]}, "run_times": ["structure search with the learned potential PET-MAD, 2 runs (94 to 96 atoms): 525 to 533 s each on 16 vCPUs (AMD EPYC).", "r²SCAN relaxation in our DFT code (96 atoms): 60 s on 16 vCPUs (AMD EPYC).", "r²SCAN single point in our DFT code (96 atoms): 171 s on 16 vCPUs (AMD EPYC)."]}